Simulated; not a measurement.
{"formula": "FeGa3", "space_group": "P4_2/mnm", "property": "relaxed structure and ground state", "method": {"name": "r²SCAN", "program": "VASP 6.6.1", "in_general": "The crystal is relaxed with density functional theory in VASP, a plane-wave PAW code, using r²SCAN, a meta-GGA functional, with spin. DFT starts from a learned potential's guess (PET-MAD or PET-OMat) where that lies near the starting structure, and from the starting structure too where the guess goes far. A few collinear magnetic orders are tried wherever a moment survives, and the relaxation keeps the starting symmetry unless such an order lowers it. All this is at 0 K, for perfectly ordered crystals, without zero-point energy, spin–orbit coupling, a Hubbard U or long-range dispersion forces. VASP gives the energies, forces and stresses, and our own optimiser moves the atoms and the cell, with the stress corrected for the finite cutoff.", "caveats": ["r²SCAN puts the magnetic metals Cr, Fe and Co too low in energy beside many of their compounds, so one that has been made can seem unstable, most of all where that element is among its competing phases. In our tests, the formation energies of CoSb, Co₂P, Zr₂Co, HfCo₂, FeGe, FeSi and Cr₃Si lay about 0.1 to 0.2 eV per atom above measured ones, but those of Pt's alloys with Cr or Fe (CrPt₃, FePt, FePt₃ and Fe₃Pt) lay about as far below."]}, "notes": ["r²SCAN puts the magnetic metals Cr, Fe and Co too low in energy beside many of their compounds, so one that has been made can seem unstable, most of all where that element is among its competing phases. In our tests, the formation energies of CoSb, Co₂P, Zr₂Co, HfCo₂, FeGe, FeSi and Cr₃Si lay about 0.1 to 0.2 eV per atom above measured ones, but those of Pt's alloys with Cr or Fe (CrPt₃, FePt, FePt₃ and Fe₃Pt) lay about as far below."], "values": {"volume_Å3_per_atom": 15.53, "density_g_per_cm3": 7.08, "formation_energy_eV_per_atom": -0.101, "cohesive_energy_eV_per_atom": 3.39, "band_gap_eV": 0.61, "least_direct_gap_eV": 0.88, "magnetic_order": "none"}, "structure": {"cell": {"a": 6.184, "c": 6.498}, "sites": [["Fe", "4f", 0.1569, 0.1569, 0], ["Ga", "4c", 0, 0.5, 0], ["Ga", "8j", 0.3446, 0.3446, 0.2637]], "relaxed_in": "r²SCAN", "starting_structure": "a measured one from the Crystallography Open Database", "before_relaxation": {"space_group": "P4_2/mnm", "cell": {"a": 6.263, "c": 6.555}, "sites": [["Fe", "4f", 0.1563, 0.1563, 0], ["Ga", "4c", 0, 0.5, 0], ["Ga", "8j", 0.3444, 0.3444, 0.262]]}}, "measured": ["Measured at an unlisted temperature: a = 6.263 Å and c = 6.555 Å (Häussermann et al., Journal of Solid State Chemistry 165, 94, 2002; COD 1534868). The relaxed volume is 3.4% smaller. In the measured cell, the relaxed fractional coordinates put every atom within 0.02 Å of its measured place."], "notes_on_the_results": {"notes": ["Relaxed FeGa₃: space group P4_2/mnm, 16 atoms in the primitive cell, 15.53 Å³ per atom, 7.08 g/cm³", "Neighbours: Fe has 8 Ga (2 at 2.33, 2 at 2.37 and 4 at 2.47 Å) and 1 Fe at 2.74 Å. Ga1 has 2 Fe at 2.33 Å (180° apart) and 8 Ga (4 at 2.80 and 4 at 2.90 Å). Ga2 has 3 Fe (1 at 2.37 and 2 at 2.47 Å) and 5 Ga (1 at 2.72, 2 at 2.80 and 2 at 2.90 Å).", "Formation energy: −0.101 eV per atom, from ferromagnetic bcc Fe (space group Im-3m) and α-Ga (space group Cmce).", "Cohesive energy: 3.39 eV per atom, from free atoms. The elements' own are Fe 4.66, Ga 2.84. These all leave out spin–orbit coupling, which usually lowers a free atom's energy more than a bound one's, and so would probably lower the crystal's cohesive energy by up to about 0.08 eV per atom.", "Magnetism: no moments survive from a start with parallel spins.", "Band gap (r²SCAN): 0.61 eV, indirect, from A to a point near k = (0, 0, 0.4). The least direct gap is 0.88 eV, at a point near k = (0, 0, 0.39). Here k is in the reciprocal axes of the conventional cell."]}, "run_times": {"this_calculation": ["VASP, r²SCAN single point, 2 runs (16 atoms): 17 min (5×5×5 k-mesh) and 80 min (3×3×3 k-mesh, spin-polarised, light settings) on 4 vCPUs (AMD EPYC).", "VASP, r²SCAN single point (16 atoms, 128 k-points): 15 min on 16 vCPUs (AMD EPYC).", "The learned potential PET-OMat, finite-difference Hessian to precondition DFT's relaxation (16 atoms): 10 s on 4 vCPUs (AMD EPYC).", "VASP, r²SCAN relaxation (16 atoms, 36 k-points, 5 steps): 12 min on 16 vCPUs (Intel Xeon).", "VASP, r²SCAN single point with band energies (16 atoms, 5×5×5 k-mesh, bands at 75 k-points): 31 min on 16 vCPUs (AMD EPYC).", "Together these used 22 vCPU-hours."]}}